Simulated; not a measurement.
{"what": "The passage of one Cd atom through monolayer 1T-TiS₂ with two S vacancies, one in each face and as close as they can be.", "series": ["Metals through monolayer 1T-TiS₂ with two S vacancies, one in each face and as close as they can be (the metal changes)", "Cd through openings in monolayer 1T-TiS₂ (the opening changes)", "Cd through sheets with two chalcogen vacancies, one in each face and as close as they can be (the sheet changes)"], "method": "Plane-wave PAW DFT in our DFT code, with a smooth cutoff about 390 eV, Gaussian smearing of 0.05 eV, a dipole correction and a search for lower electronic states at each minimum and top. Structures, and every value that names no other method, are from r²SCAN+rVV10 on a shifted 2×2 k-mesh, at its own lattice constant. The values of HSE06+rVV10, rev-vdW-DF2, RPBE are single points at those structures, and not their own minima or saddles. HSE06's rVV10 has our DFT code's own fitted damping. RPBE has no dispersion. Each value under energies includes the change that r²SCAN+rVV10 gave on a shifted 4×4 k-mesh. The periodic cell is neutral, with one guest, and the sheet free-standing, with no substrate, metal film or field. Energies are static, with no zero-point or thermal terms, and with collinear spin and no spin–orbit coupling.", "search": "The learned potential PET-MAD-S 1.6 proposed the structures: it dropped the atom on up to ten spots of each face (or of one, where they're alike) and put it at 16 random places in the sheet, all within 3.2 Å of the defect's middle, and relaxed 8 ways through, of which 1 had its minima relaxed in DFT. The minima and tops given here were then relaxed in r²SCAN+rVV10, with every atom free and the cell fixed, the tops by a climbing elastic band. The atom was also dropped into the widest channel in r²SCAN+rVV10 itself. The path is the lowest over all those hops, which may be joined through copies by symmetry. Hops that looked far lower than the highest weren't climbed. No path was tried on which the atom stays behind in place of one of the sheet's, so a lower route may exist.", "lab_check": "The barriers are unchecked, as we found no measured one for a metal's passage through a known opening. Against related measurements, mostly on supported sheets or bulk crystals, r²SCAN+rVV10 missed two of our marks. Taking a top under the free atom's energy plus 0.3 eV as passable, it gave 4 of 5 reported outcomes (3 of them inferred with DFT's help), but not the only one that was blocked, Au at bilayer silica. For K on graphene it gave a binding 46% (0.46 eV) stronger, and a height just over 7% lower, than those on graphite, against marks of 25% and 7%. It met our marks on 6 bond lengths in graphene's holes (1.2% off on average; 4 are EXAFS fits of N-doped carbon powders) and on adatoms' sites and magnetism (5 of 6 right, but not Co's site).", "known_errors": "The search can miss a lower path or minimum. A second one, with other random starts and twice the effort, moved 5 of 58 random cases' barriers by over 0.1 eV: one down by 0.4 eV (53%), and four up by 8 to 14%. Another learned potential led DFT to a barrier over 0.1 eV lower in 2 of 27 (by 4 to 5%), and to such a deeper minimum in 1 of 28 (by 7% of its binding). Cells about twice as large moved 10 barriers by 0.05 eV on average (1.5% of their mean, but 45% of the smallest), and their binding energies by up to 7%, though the cases that depend most on the k-mesh weren't among them. In 4 cases VASP, on the same structures, differed by up to 0.02 eV in the barrier (at most 8%) and up to 0.13 eV in the binding energy (29% of that one).", "definitions": "A minimum counts if the guest has pulled none of the sheet's atoms from its place and lies within 4.0 Å of the defect's axis, or else only where no other was found. A landing is the lowest such one that an atom dropped from that side relaxed into, which can lie within the sheet, or at which the proposed paths stopped at over 1.9 Å from the middle on that side, if the way from there has the same top. A barrier is the path's top over that landing, so it leaves out the energy to get away again afterwards. The binding energy is the free atom's and the empty sheet's, less that of the deepest minimum that counts, which needn't lie on the path. A height is over the sheet's middle plane, as that lies about the atom. The solid metal is hcp Cd.", "empty_sheet": {"cell": "Ti16S30", "unstrained_lattice_constant_A": 3.411, "faces_are_alike": true, "widest_straight_channel_radius_to_the_nuclei_A": 2.22, "cell_moment_muB": {"r²SCAN+rVV10": 4.0, "HSE06+rVV10": 4.0, "rev-vdW-DF2": 3.29, "RPBE": 3.78}, "work_function_of_the_upper_face_eV": 5.61, "about": "This is the lowest form that was found from starts near the plain cut. One whose atoms have hopped to other sites could be lower.", "largest_move_as_the_opening_relaxed_A": 0.51}, "free_atom_moment_muB": {"r²SCAN+rVV10": 0.0, "HSE06+rVV10": 0.0, "rev-vdW-DF2": 0.0, "RPBE": 0.0}, "outcome": "In r²SCAN+rVV10 the cell's moment is 4 μB at the upper landing and 2 at the top, so the barrier assumes that the spin changes freely on the way.", "energies": {"barrier_from_above_eV": {"r²SCAN+rVV10": 1.85, "HSE06+rVV10": 2.05, "rev-vdW-DF2": 1.67, "RPBE": 1.98}, "binding_energy_eV": {"r²SCAN+rVV10": 1.12, "HSE06+rVV10": 1.11, "rev-vdW-DF2": 0.85, "RPBE": 0.23}, "top_over_the_free_atom_eV": {"r²SCAN+rVV10": 0.73, "HSE06+rVV10": 0.93, "rev-vdW-DF2": 0.82, "RPBE": 1.75}, "deepest_minimum_over_the_solid_metal_eV": {"r²SCAN+rVV10": 0.2}, "top_over_the_solid_metal_eV": {"r²SCAN+rVV10": 2.05}, "deepest_minimum_over_an_adatom_on_the_perfect_sheet_eV": {"r²SCAN+rVV10": -0.47, "HSE06+rVV10": -0.74, "rev-vdW-DF2": -0.54, "RPBE": -0.37}, "top_over_an_adatom_on_the_perfect_sheet_eV": {"r²SCAN+rVV10": 1.38, "HSE06+rVV10": 1.31, "rev-vdW-DF2": 1.13, "RPBE": 1.62}}, "agreement": {"barrier_from_above": "The 4 functionals span 0.38 eV (21% of r²SCAN+rVV10's value), and agree on the sign.", "binding_energy": "The 4 functionals span 0.89 eV (79% of r²SCAN+rVV10's value), and agree on the sign.", "top_over_the_free_atom": "The 4 functionals span 1.02 eV (140% of r²SCAN+rVV10's value), and agree on the sign."}, "rates": {"about": "log₁₀ of the passages a second of an atom at the upper landing, by Arrhenius's law with an assumed, and not calculated, attempt frequency of 10¹³ per second. It leaves out getting away on the far side, and the atom's leaving by easier ways.", "at_100_C": {"r²SCAN+rVV10": -12.0, "HSE06+rVV10": -14.7, "rev-vdW-DF2": -9.6, "RPBE": -13.7, "spread_in_decades": 5.1}, "at_400_C": {"r²SCAN+rVV10": -0.9, "HSE06+rVV10": -2.3, "rev-vdW-DF2": 0.5, "RPBE": -1.8, "spread_in_decades": 2.8}}, "landing_from_above": {"height_A": 1.91, "nearest_neighbours_A": {"Ti": [3.01, 3.02, 3.04]}, "guest_hirshfeld_moment_muB": 0.0, "guest_bader_charge_e": 0.23, "largest_move_of_a_sheet_atom_A": 0.1, "cell_moment_muB": {"r²SCAN+rVV10": 4.0, "HSE06+rVV10": 2.0, "rev-vdW-DF2": 2.96, "RPBE": 3.58}, "about_the_moments": "On so coarse a k-mesh a hybrid can give a sheet with little or no gap a false moment.", "work_function_of_the_upper_face_eV": 5.24}, "top_of_the_path": {"height_A": -0.0, "nearest_neighbours_A": {"Ti": [2.58, 2.58]}, "guest_hirshfeld_moment_muB": 0.01, "guest_bader_charge_e": 0.36, "largest_move_of_a_sheet_atom_A": 0.36, "cell_moment_muB": {"r²SCAN+rVV10": 1.96, "HSE06+rVV10": 4.0, "rev-vdW-DF2": 0.87, "RPBE": 1.04}, "about_the_moments": "On so coarse a k-mesh a hybrid can give a sheet with little or no gap a false moment.", "work_function_of_the_upper_face_eV": 5.55, "energy_of_bending_the_sheet_alone_eV": 0.9}, "path": {"about": "From above to below, in r²SCAN+rVV10, without the finer mesh. Energies count from the landing from above, and the images' include the smearing's entropy.", "steps": [{"minimum_eV": 0.0, "height_A": 1.91, "nearest_neighbours_A": {"Ti": [3.01, 3.02, 3.04]}}, {"hop": "climbed", "top_eV": 1.85, "images_height_A": [1.91, 1.58, 0.81, -0.0, -0.65, -1.2, -1.68, -1.91], "images_eV": [0.0, 0.19, 1.24, 1.85, 1.44, 0.64, 0.11, 0.0], "images_cell_moment_muB": [4.0, 4.0, 2.0, 2.0, 2.0, 4.0, 4.0, 4.0]}, {"minimum_eV": 0.0, "height_A": -1.91, "nearest_neighbours_A": {"Ti": [3.01, 3.02, 3.04]}}], "crosses_this_far_from_the_axis_A": 0.0}, "structures": {"about": "Cartesian positions in Å, from r²SCAN+rVV10, of the guest and of 24 of the sheet's atoms about its way.", "cell": [[13.645, 0.0, 0.0], [-6.822, 11.817, 0.0], [0.0, 0.0, 17.0]], "empty": ["Ti -1.10 1.92 0.00", "Ti -2.64 4.57 0.00", "S -0.89 3.58 1.48", "S -2.65 2.56 -1.48", "Ti 2.64 -4.57 0.00", "Ti 1.10 -1.92 0.00", "S 2.65 -2.56 1.48", "S 0.89 -3.58 -1.48", "Ti 2.85 1.65 -0.14", "S 4.23 0.52 1.38", "S 2.38 -0.47 -1.25", "Ti 0.89 4.48 -0.01", "S 2.57 3.41 1.38", "S 0.79 2.30 -1.25", "Ti 4.32 -1.47 -0.01", "S 4.38 2.52 -1.50", "S -4.38 -2.52 1.50", "Ti -4.32 1.47 0.01", "S -2.38 0.47 1.25", "S -4.23 -0.52 -1.38", "Ti -0.89 -4.48 0.01", "Ti -2.85 -1.65 0.14", "S -0.79 -2.30 1.25", "S -2.57 -3.41 -1.38"], "landing_from_above": ["Cd 0.83 0.48 1.89", "Ti -1.05 1.89 0.00", "Ti -2.64 4.55 0.00", "S -0.86 3.55 1.48", "S -2.63 2.54 -1.47", "Ti 2.62 -4.56 0.01", "Ti 1.13 -1.84 0.01", "S 2.65 -2.53 1.49", "S 0.88 -3.54 -1.46", "Ti 2.78 1.60 -0.15", "S 4.23 0.51 1.39", "S 2.44 -0.49 -1.33", "Ti 0.90 4.49 -0.04", "S 2.55 3.40 1.39", "S 0.80 2.35 -1.33", "Ti 4.35 -1.48 -0.03", "S 4.35 2.51 -1.49", "S -4.38 -2.53 1.51", "Ti -4.32 1.48 0.01", "S -2.40 0.46 1.26", "S -4.23 -0.52 -1.37", "Ti -0.88 -4.47 0.01", "Ti -2.85 -1.64 0.16", "S -0.79 -2.31 1.26", "S -2.56 -3.40 -1.37"], "top_of_the_path": ["Cd 0.00 0.00 0.00", "Ti -1.30 2.23 0.00", "Ti -2.68 4.64 0.00", "S -0.92 3.74 1.60", "S -2.78 2.67 -1.60", "Ti 2.68 -4.64 0.00", "Ti 1.30 -2.23 0.00", "S 2.78 -2.67 1.60", "S 0.92 -3.74 -1.60", "Ti 2.84 1.63 -0.09", "S 4.24 0.52 1.42", "S 2.43 -0.55 -1.18", "Ti 0.85 4.52 0.10", "S 2.57 3.41 1.42", "S 0.74 2.37 -1.17", "Ti 4.35 -1.52 0.10", "S 4.33 2.50 -1.48", "S -4.32 -2.50 1.48", "Ti -4.35 1.52 -0.10", "S -2.43 0.55 1.18", "S -4.24 -0.52 -1.42", "Ti -0.85 -4.52 -0.10", "Ti -2.84 -1.63 0.09", "S -0.74 -2.37 1.17", "S -2.57 -3.41 -1.42"]}, "run_times": ["relaxation with r²SCAN+rVV10 in our DFT code (3 atoms): 6 s on 8 vCPUs (AMD EPYC).", "starting structures, relaxed by the learned potential PET-MAD-S 1.6 (46 atoms): 52 s on 4 vCPUs (AMD EPYC).", "r²SCAN+rVV10 relaxations in our DFT code, with searches for lower electronic states, 19 runs (46 to 47 atoms): 158 to 709 s each on 16 vCPUs (AMD EPYC, AMD EPYC 9755, Intel Xeon).", "a search for resting places and paths, by the learned potential PET-MAD-S 1.6 (47 atoms): 141 s on 8 vCPUs (Intel Xeon).", "r²SCAN+rVV10 climbing elastic band in our DFT code, with a search for lower electronic states at its top (47 atoms): 911 s on 16 vCPUs (AMD EPYC).", "single points in our DFT code, with searches for lower electronic states, by r²SCAN+rVV10, rev-vdW-DF2, RPBE, 4 runs (1 to 47 atoms): 16 to 1,196 s each on 16 vCPUs (AMD EPYC, AMD EPYC 9755).", "HSE06+rVV10 single point in our DFT code, started from r²SCAN+rVV10's, with searches for lower electronic states, 3 runs (1 to 47 atoms): 13 to 82 s each on one H100.", "single points in our DFT code, with searches for lower electronic states, by r²SCAN+rVV10 (46 atoms): 390 s on 16 vCPUs (AMD EPYC 9755).", "HSE06+rVV10 single point in our DFT code, started from r²SCAN+rVV10's, with searches for lower electronic states (46 atoms): 54 s on one H200.", "r²SCAN+rVV10 relaxation of the solid metal in our DFT code (2 atoms): 7 s on 8 vCPUs (AMD EPYC)."]}